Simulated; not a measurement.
{"formula": "Ni9Zn2Ga", "space_group": "P4/mmm", "property": "relaxed structure and formation energy", "method": {"name": "r²SCAN", "program": "dft", "known_error": "On magnetic metals in our tests, it missed measured formation enthalpies by 0.08 eV per atom and volumes by 2% on average. Its competing phases and elements may have used any of our builds. Put on one zero, their energies agreed within 0.13 meV per atom in nine of ten, but about one magnetic run in fifty ended in another state."}, "notes": ["A learned potential took the relaxation's first steps, and DFT finished it. No distortion of lower symmetry was looked for, except any that an order of spins or orbitals brings, so the crystal may be unstable against one.", "The hull is built from a list of measured and predicted phases of these elements, in the same method. Most of those were relaxed by a learned potential and then loosely by DFT, which in a few left the potential's cell as it was.", "In our tests the cohesive energies of 22 transition metals missed by 0.4 eV per atom on average, and a compound carries its elements' errors in proportion.", "The states at the Fermi level are averaged over about 0.1 eV.", "A label such as Ni1 counts that element's sites, in the structure's order.", "The formation energy is relative to ferromagnetic fcc Ni, hcp Zn and α-Ga.", "Our list of phases has no other structure of this formula, so none was compared.", "r²SCAN can give a metal moments that are too large, or that the real one lacks, and can choose the wrong order."], "structure": {"cell": {"a": 3.539, "c": 10.582}, "sites": [["Ni", "1a", 0, 0, 0], ["Ni", "2e", 0, 0.5, 0.5], ["Ni", "2g", 0, 0, 0.3333], ["Ni", "4i", 0, 0.5, 0.1666], ["Zn", "2h", 0.5, 0.5, 0.3337], ["Ga", "1c", 0.5, 0.5, 0]], "relaxed_in": "r²SCAN", "before_relaxation": {"source": "a calculated one from the Alexandria database", "space_group": "P4/mmm", "cell": {"a": 3.583, "c": 10.718}, "sites": [["Ni", "1a", 0, 0, 0], ["Ni", "2e", 0, 0.5, 0.5], ["Ni", "2g", 0, 0, 0.3333], ["Ni", "4i", 0, 0.5, 0.1664], ["Zn", "2h", 0.5, 0.5, 0.3336], ["Ga", "1c", 0.5, 0.5, 0]]}}, "values": {"formation_energy_eV_per_atom": -0.161, "energy_above_hull_meV_per_atom": 16, "cohesive_energy_eV_per_atom": 4.13, "band_gap_eV": 0.0, "states_at_fermi_level_per_eV_per_atom": 0.65, "unenhanced_sommerfeld_coefficient_mJ_per_K2_per_mol_of_atoms": 1.53, "density_g_per_cm3": 9.13, "volume_Å3_per_atom": 11.04, "magnetic_order": "ferromagnetic", "kind_of_order_is_decided_in_this_method": true, "net_moment_μB_per_formula_unit": 3.87, "dimensions_of_bonding": 3, "is_polar": false, "nearest_neighbours_Å": {"Ni–Ga": 2.5, "Ni–Ni": 2.5, "Ni–Zn": 2.5}, "neighbours": {"Ni1": "8 Ni at 2.50 Å and 4 Ga at 2.50 Å [cuboctahedron]", "Ni2": "4 Zn at 2.50 Å and 8 Ni at 2.50 Å [cuboctahedron]", "Ni3": "8 Ni at 2.50 Å and 4 Zn at 2.50 Å [cuboctahedron]", "Ni4": "8 Ni at 2.50 Å, 2 Ga at 2.50 Å and 2 Zn at 2.50 Å [cuboctahedron]", "Zn": "12 Ni at 2.50 Å [cuboctahedron]", "Ga": "12 Ni at 2.50 Å [cuboctahedron]"}, "shortest_distances_of_other_pairs_Å": {"Zn–Zn": 3.52, "Zn–Ga": 3.53, "Ga–Ga": 3.54}, "lowest_mixture_of_other_formulas": [{"formula": "Ni3Ga", "space_group": "Pm-3m", "share_of_atoms": 0.333, "formation_energy_eV_per_atom": -0.278, "structure_is_from": "the Materials Project"}, {"formula": "NiZn", "space_group": "P4/mmm", "share_of_atoms": 0.333, "formation_energy_eV_per_atom": -0.254, "structure_is_from": "the Materials Project"}, {"formula": "Ni", "share_of_atoms": 0.333}], "energy_above_that_mixture_meV_per_atom": 16}, "notes_on_the_results": {"notes": ["The relaxed crystal is itself among the listed phases, one from Alexandria."]}, "run_times": {"relaxation_and_ground_state": ["The learned potential PET-OMat, first guess at the structure, which DFT may not use (12 atoms): 9 s on 4 vCPUs (AMD EPYC).", "r²SCAN single point, 14 runs (12 atoms): from 11 s (324 k-points, light settings) to 54 s (324 k-points, spin-polarised, light settings) on 4 vCPUs (AMD EPYC), summing to 5.1 min.", "r²SCAN single point, 12 runs (spin-polarised): from 16 s (12 atoms, 726 k-points) to 1.7 min (24 atoms, 192 k-points, light settings) on 16 vCPUs (AMD EPYC), summing to 8.0 min.", "r²SCAN relaxation, 2 runs (12 atoms, 288 k-points, spin-polarised): 12 s (2 steps) and 16 s (5 steps) on 16 vCPUs (AMD EPYC).", "r²SCAN single point with band energies (12 atoms, 726 k-points, bands at 164 k-points, spin-polarised): 25 s on 16 vCPUs (AMD EPYC).", "Together these used 2.7 vCPU-hours."]}}